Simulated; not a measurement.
{"material": "In₀.₀₆₂₅Ga₀.₉₃₇₅N/AlN on GaN(0001)", "family": "junctions of wurtzite nitrides and oxides", "design": {"substrate": "GaN", "face": "0001", "first": "In0.0625Ga0.9375N", "second": "AlN"}, "junction": "In₀.₀₆₂₅Ga₀.₉₃₇₅N/AlN on GaN(0001)", "substrate": "GaN", "face": "0001", "method": "VASP. Each layer is strained to the substrate's lattice and relaxed in r²SCAN+rVV10. Its band edges are HSE06's, plus the shift that spin–orbit coupling gives the valence edge in r²SCAN. A superlattice of the two, relaxed in r²SCAN, lines them up. An alloy's conduction edge is the centre of its lowest unfolded valley.", "check_against_measurements": {"summary": "Against ten measured wurtzite junctions, all with GaN or ZnO as one side, changes in the barrier for holes were worse than predicting none. That comes from ScAlN on GaN, which missed a second-hand value (Jin et al., 2020, as quoted by Lonergan et al., 2026) by 0.79 eV. Our DFT code gives the same barrier within 0.01, and the cause is unchecked. Scandium was left out of these rules after that was seen. The other nine missed by 0.07 on average, where their measured barriers average only 0.11 and none is over 0.25, so they miss the bar too. Of four barriers for electrons, two came out at about half the measured value, and one at over twice it. Larger barriers are unchecked, and the gaps weren't scored.", "properties": {"barrier for electrons": {"bar": "missed, with only four measured junctions against the six needed, which were 0.18 eV off on barriers that average 0.33", "least_change_taken_as_resolved": "0.35 eV"}, "barrier for holes": {"bar": "missed, with an error in a change of 0.25 eV, or 0.09 without one junction with scandium, where predicting no change has 0.17 and the bar is half of that", "least_change_taken_as_resolved": "0.35 eV"}}, "failed": {"barrier for holes, counting one junction with scandium, which was then left out of the family": "an error in a change of 0.25 eV, against a bar of 0.09 and 0.17 for predicting no change"}}, "limits": "The atoms are at rest and the interfaces abrupt. Each layer is taken as coherent and uniform, whether or not it could be grown so. This method's gaps are mostly too small, by up to about 0.3 eV in cubic III–V compounds, 0.5 in cubic II–VI ones and 0.9 in ZnO, so it can close a narrow gap that is really open. On this polar face the layers' polarisation gives them fields. The barriers are the steps at the interfaces, without those. An alloy's small cell can split its top valence bands without any strain, which lifts its valence edge. The small cell also mixes the valleys, so the conduction edge can lie 0.3 eV above the cell's lowest level, and is then uncertain by about 0.1. The line-up is the mean over two cuts of the alloy's cell, of which the first is shown.", "definition": "A barrier is the step in energy that a carrier meets in passing from the first layer into the second, as the mean of the superlattice's two interfaces. For electrons it is the second layer's conduction edge less the first's, and for holes the first layer's valence edge less the second's.", "barriers_eV": {"HSE06": {"electrons": 1.544, "holes": 0.572}, "HSE06 with spin–orbit coupling": {"electrons": 1.544, "holes": 0.574}}, "alignment_as_calculated": "of type I, with both carriers in the first layer", "fields_along_0001_in_the_superlattices_layers_MV_per_cm": [-6.3, 7.4], "first_layer": {"material": "In0.0625Ga0.9375N", "cell": "one special quasirandom structure of 32 atoms", "unstrained_a_by_Vegards_law_A": 3.204, "mean_strain_in_plane_percent": -0.69, "strain_along_growth_axis_percent": 0.42, "mean_tensile_stress_in_plane_GPa": -3.1, "mean_bond_lengths_A": {"Ga–N": 1.945, "In–N": 2.089}, "band_gap_eV": {"HSE06": 2.964, "HSE06 with spin–orbit coupling": 2.962}, "HSE06_valleys_above_conduction_edge_eV": {"Γ": [0.0], "U": [2.26, 2.26, 2.26], "K": [3.16], "M": [3.35, 3.35, 3.35]}, "r2SCAN_splitting_of_top_two_valence_bands_by_strain_and_the_cells_low_symmetry_eV": 0.008, "structure_before_relaxing": {"cell_A": [[6.364, 0.0, 0.0], [-3.182, 5.511, 0.0], [0.0, 0.0, 10.471]], "symbols": ["In", "N", "Ga", "N", "Ga", "N", "Ga", "N", "Ga", "N", "Ga", "N", "Ga", "N", "Ga", "N", "Ga", "N", "Ga", "N", "Ga", "N", "Ga", "N", "Ga", "N", "Ga", "N", "Ga", "N", "Ga", "N"], "positions_A": [[0.0, 1.837, 1.309], [0.0, 1.837, 3.272], [1.591, 0.919, 3.927], [1.591, 0.919, 0.654], [0.0, 1.837, 6.544], [0.0, 1.837, 8.508], [1.591, 0.919, 9.162], [1.591, 0.919, 5.89], [-1.591, 4.593, 1.309], [-1.591, 4.593, 3.272], [0.0, 3.674, 3.927], [0.0, 3.674, 0.654], [-1.591, 4.593, 6.544], [-1.591, 4.593, 8.508], [0.0, 3.674, 9.162], [0.0, 3.674, 5.89], [3.182, 1.837, 1.309], [3.182, 1.837, 3.272], [4.773, 0.919, 3.927], [4.773, 0.919, 0.654], [3.182, 1.837, 6.544], [3.182, 1.837, 8.508], [4.773, 0.919, 9.162], [4.773, 0.919, 5.89], [1.591, 4.593, 1.309], [1.591, 4.593, 3.272], [3.182, 3.674, 3.927], [3.182, 3.674, 0.654], [1.591, 4.593, 6.544], [1.591, 4.593, 8.508], [3.182, 3.674, 9.162], [3.182, 3.674, 5.89]]}, "structure_after_relaxing": {"cell_A": [[6.364, 0.0, 0.0], [-3.182, 5.511, 0.0], [0.0, 0.0, 10.472]], "symbols": ["In", "N", "Ga", "N", "Ga", "N", "Ga", "N", "Ga", "N", "Ga", "N", "Ga", "N", "Ga", "N", "Ga", "N", "Ga", "N", "Ga", "N", "Ga", "N", "Ga", "N", "Ga", "N", "Ga", "N", "Ga", "N"], "positions_A": [[0.0, 1.837, 1.336], [-0.0, 1.837, 3.447], [1.608, 0.909, 3.969], [1.684, 0.865, 0.591], [0.0, 1.837, 6.544], [0.0, 1.837, 8.511], [1.604, 0.911, 9.129], [1.599, 0.914, 5.917], [-1.582, 4.598, 1.297], [-1.587, 4.595, 3.269], [-0.0, 3.694, 3.969], [0.0, 3.781, 0.591], [-1.599, 4.588, 6.548], [-1.602, 4.587, 8.492], [-0.0, 3.69, 9.129], [0.0, 3.684, 5.917], [3.182, 1.827, 1.297], [3.182, 1.832, 3.269], [4.756, 0.909, 3.969], [4.68, 0.865, 0.591], [3.182, 1.846, 6.548], [3.182, 1.85, 8.492], [4.76, 0.911, 9.129], [4.765, 0.914, 5.917], [1.582, 4.598, 1.297], [1.587, 4.595, 3.269], [3.182, 3.674, 3.913], [3.182, 3.674, 0.661], [1.599, 4.588, 6.548], [1.602, 4.587, 8.492], [3.182, 3.674, 9.166], [3.182, 3.674, 5.872]]}}, "second_layer": {"material": "AlN", "cell": "four atoms", "unstrained_a_by_Vegards_law_A": 3.102, "mean_strain_in_plane_percent": 2.58, "strain_along_growth_axis_percent": -1.56, "mean_tensile_stress_in_plane_GPa": 11.5, "mean_bond_lengths_A": {"Al–N": 1.913}, "band_gap_eV": {"HSE06": 5.08, "HSE06 with spin–orbit coupling": 5.08}, "HSE06_valleys_above_conduction_edge_eV": {"Γ": [0.0], "U": [1.04, 1.04, 1.04], "K": [1.26], "M": [1.55, 1.55, 1.55]}, "r2SCAN_splitting_of_top_two_valence_bands_eV": 0.531, "structure_before_relaxing": {"cell_A": [[3.182, 0.0, 0.0], [-1.591, 2.756, 0.0], [0.0, 0.0, 4.895]], "symbols": ["Al", "N", "Al", "N"], "positions_A": [[0.0, 1.837, 1.224], [0.0, 1.837, 3.059], [1.591, 0.919, 3.671], [1.591, 0.919, 0.612]]}, "structure_after_relaxing": {"cell_A": [[3.182, 0.0, 0.0], [-1.591, 2.756, 0.0], [0.0, 0.0, 4.892]], "symbols": ["Al", "N", "Al", "N"], "positions_A": [[0.0, 1.837, 1.189], [-0.0, 1.837, 3.092], [1.591, 0.919, 3.635], [1.591, 0.919, 0.646]]}}, "superlattice_before_relaxing": {"cell_A": [[6.364, 0.0, 0.0], [-3.182, 5.511, 0.0], [0.0, 0.0, 30.385]], "symbols": ["In", "N", "Ga", "N", "Ga", "N", "Ga", "N", "Ga", "N", "Ga", "N", "Ga", "N", "Ga", "N", "Ga", "N", "Ga", "N", "Ga", "N", "Ga", "N", "Ga", "N", "Ga", "N", "Ga", "N", "Ga", "N", "In", "N", "Ga", "N", "Ga", "N", "Ga", "N", "Ga", "N", "Ga", "N", "Ga", "N", "Ga", "N", "Al", "N", "Al", "N", "Al", "N", "Al", "N", "Al", "N", "Al", "N", "Al", "N", "Al", "N", "Al", "N", "Al", "N", "Al", "N", "Al", "N", "Al", "N", "Al", "N", "Al", "N", "Al", "N", "Al", "N", "Al", "N", "Al", "N", "Al", "N", "Al", "N", "Al", "N", "Al", "N", "Al", "N"], "positions_A": [[0.0, 1.837, 1.336], [0.0, 1.837, 3.447], [1.608, 0.909, 3.969], [1.684, 0.865, 0.591], [0.0, 1.837, 6.544], [0.0, 1.837, 8.511], [1.604, 0.911, 9.129], [1.599, 0.914, 5.917], [-1.582, 4.598, 1.297], [-1.587, 4.595, 3.269], [-0.0, 3.694, 3.969], [0.0, 3.781, 0.591], [-1.599, 4.588, 6.548], [-1.602, 4.587, 8.492], [-0.0, 3.69, 9.129], [0.0, 3.684, 5.917], [3.182, 1.827, 1.297], [3.182, 1.832, 3.269], [4.756, 0.909, 3.969], [4.68, 0.865, 0.591], [3.182, 1.846, 6.548], [3.182, 1.85, 8.492], [4.76, 0.911, 9.129], [4.765, 0.914, 5.917], [1.582, 4.598, 1.297], [1.587, 4.595, 3.269], [3.182, 3.674, 3.913], [3.182, 3.674, 0.661], [1.599, 4.588, 6.548], [1.602, 4.587, 8.492], [3.182, 3.674, 9.166], [3.182, 3.674, 5.872], [0.0, 1.837, 11.808], [0.0, 1.837, 13.919], [1.608, 0.909, 14.441], [1.684, 0.865, 11.063], [-1.582, 4.598, 11.77], [-1.587, 4.595, 13.741], [-0.0, 3.694, 14.441], [0.0, 3.781, 11.063], [3.182, 1.827, 11.77], [3.182, 1.832, 13.741], [4.756, 0.909, 14.441], [4.68, 0.865, 11.063], [1.582, 4.598, 11.77], [1.587, 4.595, 13.741], [3.182, 3.674, 14.385], [3.182, 3.674, 11.133], [0.0, 1.837, 16.897], [0.0, 1.837, 18.8], [1.591, 0.919, 19.343], [1.591, 0.919, 16.354], [0.0, 1.837, 21.79], [0.0, 1.837, 23.692], [1.591, 0.919, 24.236], [1.591, 0.919, 21.246], [0.0, 1.837, 26.682], [0.0, 1.837, 28.585], [1.591, 0.919, 29.128], [1.591, 0.919, 26.139], [-1.591, 4.593, 16.897], [-1.591, 4.593, 18.8], [0.0, 3.674, 19.343], [0.0, 3.674, 16.354], [-1.591, 4.593, 21.79], [-1.591, 4.593, 23.692], [0.0, 3.674, 24.236], [0.0, 3.674, 21.246], [-1.591, 4.593, 26.682], [-1.591, 4.593, 28.585], [0.0, 3.674, 29.128], [0.0, 3.674, 26.139], [3.182, 1.837, 16.897], [3.182, 1.837, 18.8], [4.773, 0.919, 19.343], [4.773, 0.919, 16.354], [3.182, 1.837, 21.79], [3.182, 1.837, 23.692], [4.773, 0.919, 24.236], [4.773, 0.919, 21.246], [3.182, 1.837, 26.682], [3.182, 1.837, 28.585], [4.773, 0.919, 29.128], [4.773, 0.919, 26.139], [1.591, 4.593, 16.897], [1.591, 4.593, 18.8], [3.182, 3.674, 19.343], [3.182, 3.674, 16.354], [1.591, 4.593, 21.79], [1.591, 4.593, 23.692], [3.182, 3.674, 24.236], [3.182, 3.674, 21.246], [1.591, 4.593, 26.682], [1.591, 4.593, 28.585], [3.182, 3.674, 29.128], [3.182, 3.674, 26.139]]}, "superlattice_after_relaxing": {"cell_A": [[6.364, 0.0, 0.0], [-3.182, 5.511, 0.0], [0.0, 0.0, 30.385]], "symbols": ["In", "N", "Ga", "N", "Ga", "N", "Ga", "N", "Ga", "N", "Ga", "N", "Ga", "N", "Ga", "N", "Ga", "N", "Ga", "N", "Ga", "N", "Ga", "N", "Ga", "N", "Ga", "N", "Ga", "N", "Ga", "N", "In", "N", "Ga", "N", "Ga", "N", "Ga", "N", "Ga", "N", "Ga", "N", "Ga", "N", "Ga", "N", "Al", "N", "Al", "N", "Al", "N", "Al", "N", "Al", "N", "Al", "N", "Al", "N", "Al", "N", "Al", "N", "Al", "N", "Al", "N", "Al", "N", "Al", "N", "Al", "N", "Al", "N", "Al", "N", "Al", "N", "Al", "N", "Al", "N", "Al", "N", "Al", "N", "Al", "N", "Al", "N", "Al", "N"], "positions_A": [[0.0, 1.837, 1.344], [0.0, 1.837, 3.464], [1.608, 0.909, 3.97], [1.685, 0.864, 0.614], [0.0, 1.837, 6.535], [0.0, 1.837, 8.515], [1.605, 0.911, 9.113], [1.599, 0.914, 5.928], [-1.583, 4.598, 1.31], [-1.587, 4.595, 3.291], [0.0, 3.694, 3.97], [-0.0, 3.782, 0.614], [-1.599, 4.588, 6.541], [-1.602, 4.587, 8.495], [0.0, 3.69, 9.113], [0.0, 3.684, 5.928], [3.182, 1.828, 1.31], [3.182, 1.833, 3.291], [4.756, 0.909, 3.97], [4.679, 0.864, 0.614], [3.182, 1.846, 6.541], [3.182, 1.85, 8.495], [4.759, 0.911, 9.113], [4.765, 0.914, 5.928], [1.583, 4.598, 1.31], [1.587, 4.595, 3.291], [3.182, 3.674, 3.918], [3.182, 3.674, 0.675], [1.599, 4.588, 6.541], [1.602, 4.587, 8.495], [3.182, 3.674, 9.15], [3.182, 3.674, 5.885], [0.0, 1.837, 11.778], [0.0, 1.837, 13.903], [1.609, 0.908, 14.408], [1.685, 0.864, 11.057], [-1.583, 4.597, 11.747], [-1.588, 4.594, 13.727], [0.0, 3.695, 14.408], [-0.0, 3.783, 11.057], [3.182, 1.828, 11.747], [3.182, 1.834, 13.727], [4.755, 0.908, 14.408], [4.679, 0.864, 11.057], [1.583, 4.597, 11.747], [1.588, 4.594, 13.727], [3.182, 3.674, 14.361], [3.182, 3.674, 11.127], [-0.0, 1.837, 16.893], [-0.0, 1.837, 18.787], [1.589, 0.92, 19.353], [1.601, 0.913, 16.368], [-0.0, 1.837, 21.8], [-0.0, 1.837, 23.686], [1.59, 0.919, 24.246], [1.59, 0.919, 21.24], [-0.0, 1.837, 26.702], [-0.0, 1.837, 28.598], [1.607, 0.909, 29.125], [1.589, 0.919, 26.134], [-1.593, 4.592, 16.914], [-1.594, 4.591, 18.8], [-0.0, 3.672, 19.353], [-0.0, 3.686, 16.368], [-1.59, 4.593, 21.8], [-1.589, 4.594, 23.686], [-0.0, 3.673, 24.246], [-0.0, 3.673, 21.24], [-1.596, 4.59, 26.685], [-1.599, 4.588, 28.568], [-0.0, 3.693, 29.125], [-0.0, 3.672, 26.134], [3.182, 1.84, 16.914], [3.182, 1.841, 18.8], [4.775, 0.92, 19.353], [4.763, 0.913, 16.368], [3.182, 1.836, 21.8], [3.182, 1.835, 23.686], [4.774, 0.919, 24.246], [4.774, 0.919, 21.24], [3.182, 1.842, 26.685], [3.182, 1.846, 28.568], [4.757, 0.909, 29.125], [4.775, 0.919, 26.134], [1.593, 4.592, 16.914], [1.594, 4.591, 18.8], [3.182, 3.674, 19.363], [3.182, 3.674, 16.34], [1.59, 4.593, 21.8], [1.589, 4.594, 23.686], [3.182, 3.674, 24.237], [3.182, 3.674, 21.247], [1.595, 4.59, 26.685], [1.599, 4.588, 28.568], [3.182, 3.674, 29.149], [3.182, 3.674, 26.12]]}, "run_times": ["r²SCAN+rVV10 relaxation of a strained layer in VASP, 2 runs (4 to 32 atoms): 103 to 2,400 s each on 16 vCPUs (AMD EPYC, Intel Xeon).", "r²SCAN and HSE06 levels of a strained layer in VASP, 2 runs (4 to 32 atoms): 64 to 2,507 s each on 16 vCPUs (Intel Xeon).", "r²SCAN levels of a strained layer, without and with spin–orbit coupling, in VASP, 2 runs (4 to 32 atoms): 24 to 1,528 s each on 16 vCPUs (Intel Xeon).", "r²SCAN relaxation of the superlattice in VASP, 2 runs (96 atoms): 2,345 to 3,565 s each on 60 vCPUs (AMD EPYC)."]}